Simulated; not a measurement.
{"formula": "Sc3Cu4Ga4", "space_group": "Immm", "property": "electric field gradients and quadrupole couplings", "method": {"name": "r²SCAN", "program": "dft", "known_error": "In our tests on 74 crystals, 83 quadrupole couplings of various elements lay typically 10% from the measured ones, and within 25% four times in five, though small ones can be far off."}, "notes": ["The gradients are for atoms at rest. Vzz is the tensor's principal value of largest size. A coupling is the size of eQVzz/h, for the isotope's tabulated quadrupole moment Q (Stone, IAEA, INDC(NDS)-0833, 2021). A site's number counts its element's sites in the structure's order."], "caution": "Some of these results are doubtful; see the notes after them.", "values": {"sites": {"Sc1": {"Vzz_1e21_V_per_m2": -1.89, "asymmetry": 0.06, "isotope": "45Sc", "quadrupole_coupling_size_MHz": 10.1, "highest_NQR_line_MHz": 2.16}, "Sc2": {"Vzz_1e21_V_per_m2": 2.29, "asymmetry": 0.71, "isotope": "45Sc", "quadrupole_coupling_size_MHz": 12.2, "highest_NQR_line_MHz": 2.47}, "Cu": {"Vzz_1e21_V_per_m2": -2.47, "asymmetry": 0.05, "Vzz_axis": "at 46° to its shortest bond (to Ga)", "isotope": "63Cu", "quadrupole_coupling_size_MHz": 13.1, "highest_NQR_line_MHz": 6.56}, "Ga1": {"Vzz_1e21_V_per_m2": -1.92, "asymmetry": 0.1, "isotope": "69Ga", "quadrupole_coupling_size_MHz": 7.95, "highest_NQR_line_MHz": 3.98}, "Ga2": {"Vzz_1e21_V_per_m2": -5.55, "asymmetry": 0.27, "isotope": "69Ga", "quadrupole_coupling_size_MHz": 22.9, "highest_NQR_line_MHz": 11.6}}}, "structure": {"cell": {"a": 4.049, "b": 6.615, "c": 13.163}, "sites": [["Sc", "2a", 0, 0, 0], ["Sc", "4j", 0.5, 0, 0.3758], ["Cu", "8l", 0, 0.3116, 0.3256], ["Ga", "4h", 0, 0.1904, 0.5], ["Ga", "4i", 0, 0, 0.2212]], "relaxed_in": "r²SCAN", "starting_structure": "a calculated one from the Alexandria database"}, "ground_state": {"method": "r²SCAN", "program": "dft", "energy_above_hull_meV_per_atom": 38, "magnetic_order": "none"}, "notes_on_the_results": {"notes": ["Among the atoms of Cu, Vzz lies along 2 different directions.", "By Löwdin's projections, Cu's d orbitals hold 9.69 electrons, and dxy + dx²−y² − (dxz + dyz)/2 − dz² is +0.02, with z along the axis of Vzz. These counts move charge from anions to cations, so they compare only between sites with like neighbours, and to about 0.03 electron. A positive imbalance makes Vzz more positive, but uneven p orbitals, which aren't counted, often outweigh it.", "At Sc1, Sc2, Ga1 and Ga2, a coarser mesh of k-points may change the gradient by up to a quarter, or by 0.04 × 10²¹ V/m² where it is small."]}, "run_times": {"this_property": ["r²SCAN single point with electric field gradients (11 atoms, 1,080 k-points): 19 s on 16 vCPUs (AMD EPYC).", "r²SCAN single point with electric field gradients (11 atoms, 480 k-points): 31 s on 4 vCPUs (AMD EPYC).", "r²SCAN single point (11 atoms, 480 k-points): 35 s on 4 vCPUs (AMD EPYC).", "Together these used 9.5 vCPU-minutes."]}}